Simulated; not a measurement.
{"formula": "K2Ca(CO3)2", "space_group": "R-3m", "property": "relaxed structure and ground state", "method": {"name": "revPBE+D3", "program": "dft", "in_general": "The crystal is relaxed with density functional theory in a plane-wave PAW code, using revPBE+D3, with spin. That is revPBE, a GGA functional, with the D3(BJ) correction for dispersion forces. DFT starts from a learned potential's guess (PET-MAD or PET-OMat) where that lies near the starting structure, and from the starting structure too where the guess goes far. A few collinear magnetic orders are tried wherever a moment survives, and the relaxation keeps the starting symmetry unless such an order lowers it. All this is at 0 K, for perfectly ordered crystals, without zero-point energy, spin–orbit coupling or a Hubbard U."}, "values": {"volume_Å3_per_atom": 14.08, "density_g_per_cm3": 2.55, "formation_energy_eV_per_atom": -2.038, "band_gap_eV": 4.6, "least_direct_gap_eV": 4.6, "magnetic_order": "none"}, "structure": {"cell": {"a": 5.439, "c": 18.141}, "sites": [["K", "6c", 0, 0, 0.2115], ["Ca", "3a", 0, 0, 0], ["C", "6c", 0, 0, 0.4114], ["O", "18h", 0.1379, 0.8621, 0.5881]], "relaxed_in": "revPBE+D3", "starting_structure": "a measured one from the Crystallography Open Database", "before_relaxation": {"space_group": "R-3m", "cell": {"a": 5.382, "c": 18.156}, "sites": [["K", "6c", 0, 0, 0.2093], ["Ca", "3a", 0, 0, 0], ["C", "6c", 0, 0, 0.4117], ["O", "18h", 0.1378, 0.8622, 0.5875]]}}, "measured": ["Measured at an unlisted temperature: a = 5.382 Å and c = 18.156 Å (Effenberger and Langhof, Acta Crystallographica C, 1984; COD 9016684). The relaxed volume is 2.0% larger. In the measured cell, the relaxed fractional coordinates put every atom within 0.04 Å of its measured place."], "notes_on_the_results": {"notes": ["Relaxed K₂Ca(CO₃)₂: space group R-3m, 11 atoms in the primitive cell, 14.08 Å³ per atom, 2.55 g/cm³", "Neighbours: K has 9 O (6 at 2.84 and 3 at 3.03 Å), 4 C (3 at 3.24 and 1 at 3.63 Å) and 3 K at 3.54 Å [3 more C at 3.96 Å]. Ca has 6 O at 2.33 Å [CaO₆ octahedron, angles 86 to 94°]. C has 3 O at 1.30 Å and 4 K (3 at 3.24 and 1 at 3.63 Å). O has 1 C at 1.30 Å, 1 Ca at 2.33 Å and 3 K (2 at 2.84 and 1 at 3.03 Å). The shortest K–Ca distance is 3.84 Å.", "Formation energy: −2.038 eV per atom, from bcc K (space group Im-3m), fcc Ca (space group Fm-3m), graphite (space group P6_3/mmc) and O₂ molecules.", "Magnetism: no moments survive from a start with parallel spins.", "Band gap (revPBE+D3): 4.60 eV, direct, at Γ."]}, "run_times": {"this_calculation": ["revPBE+D3 single point, 2 runs (11 atoms): 4 s (245 k-points) and 5 s (108 k-points, spin-polarised) on 4 vCPUs (AMD EPYC).", "revPBE+D3 relaxation (11 atoms, 108 k-points, 7 steps): 5 s on 4 vCPUs (AMD EPYC).", "revPBE+D3 single point with band energies, 2 runs (11 atoms, 108 k-points): 3 s (bands at 13 k-points) and 5 s (bands at 60 k-points) on 4 vCPUs (AMD EPYC).", "s-dftd3, D3 dispersion energies at several volumes (11 atoms): 1 s on 4 vCPUs (AMD EPYC).", "Together these used 92 vCPU-seconds."]}}